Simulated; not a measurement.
{"formula": "In2Se", "space_group": "C2/m", "property": "relaxed structure and formation energy", "method": {"name": "r²SCAN+rVV10", "program": "dft"}, "notes": ["The hull is built from a list of measured and predicted phases of these elements, in the same method. Most of those were relaxed by a learned potential and then loosely by DFT, which in a few left the potential's cell as it was.", "The states at the Fermi level are averaged over about 0.1 eV.", "A label such as In1 counts that element's sites, in the structure's order.", "The formation energy is relative to fcc In and trigonal Se."], "structure": {"cell": {"a": 12.519, "b": 4.053, "c": 7.802, "beta": 125.76}, "sites": [["In", "4i", 0.0796, 0, 0.4071], ["In", "4i", 0.2318, 0, 0.2142], ["Se", "4i", 0.4083, 0, 0.1119]], "relaxed_in": "r²SCAN+rVV10", "before_relaxation": {"source": "a calculated one from the Alexandria database", "space_group": "C2/m", "cell": {"a": 12.364, "b": 4.364, "c": 8.22, "beta": 129.09}, "sites": [["In", "4i", 0.0986, 0, 0.4358], ["In", "4i", 0.2006, 0, 0.1638], ["Se", "4i", 0.4239, 0, 0.1515]]}}, "values": {"formation_energy_eV_per_atom": -0.381, "energy_above_hull_meV_per_atom": 55, "cohesive_energy_eV_per_atom": 3.05, "band_gap_eV": 0.0, "states_at_fermi_level_per_eV_per_atom": 0.28, "unenhanced_sommerfeld_coefficient_mJ_per_K2_per_mol_of_atoms": 0.65, "density_g_per_cm3": 6.38, "volume_Å3_per_atom": 26.77, "magnetic_order": "none", "dimensions_of_bonding": 3, "is_polar": false, "nearest_neighbours_Å": {"In–Se": 2.75}, "neighbours": {"In1": "2 Se at 2.87 Å and 4 In (1 at 3.04, 1 at 3.07 and 2 at 3.20 Å)", "In2": "3 Se (1 at 2.75 and 2 at 2.91 Å) and 3 In (1 at 3.04 and 2 at 3.20 Å)", "Se": "5 In (1 at 2.75, 2 at 2.87 and 2 at 2.91 Å) [SeIn₅ square pyramid]"}, "lowest_mixture_of_other_formulas": [{"formula": "InSe", "space_group": "R3m", "share_of_atoms": 0.667, "formation_energy_eV_per_atom": -0.654, "structure_is_from": "the Materials Project"}, {"formula": "In", "share_of_atoms": 0.333}], "energy_above_that_mixture_meV_per_atom": 55}, "measured": ["Measured on In2Se (phase not stated): density 6.17 g/cm³."], "notes_on_the_results": {"notes": ["DFT reaches this structure both by itself and after a learned potential has taken the relaxation's first steps. No distortion of lower symmetry was looked for, except any that an order of spins or orbitals brings, so the crystal may be unstable against one.", "Through its 2 Se, In1 shares an edge with 1 In, and corners with 6 In (In–Se–In 90 to 169°). Through its 3 Se, In2 shares edges with 3 In, and corners with 6 In (In–Se–In 88 to 169°).", "Another structure of this formula, one from Alexandria in space group P-3m1, lies 7 meV per atom below the crystal. That structure has a formation energy of −0.387 eV per atom and 26.6 Å³ per atom, and is listed with 3 atoms in its primitive cell. On its own mesh of k-points, that structure's gap is zero in r²SCAN+rVV10.", "No moments survive from a start with parallel spins.", "Its electrons could fill whole bands, but these overlap the next by at least 1.10 eV."], "on_the_method": {"known_error": "On compounds with a large volume per atom in our tests, it missed measured formation enthalpies by 0.06 eV per atom and volumes by 1.7% on average. Its competing phases and elements may have used any of our builds. Put on one zero, their energies agreed within 0.13 meV per atom in nine of ten, but about one magnetic run in fifty ended in another state."}}, "run_times": {"relaxation_and_ground_state": ["The learned potential PET-MAD, first guess at the structure, which DFT may not use (6 atoms): 9 s on 4 vCPUs (Intel Xeon).", "r²SCAN+rVV10 single point, 3 runs (6 atoms): from 9 s (225 k-points, light settings) to 15 s (60 k-points, spin-polarised) on 4 vCPUs (AMD EPYC), summing to 38 s.", "r²SCAN+rVV10 single point, 2 runs (6 atoms): 7 s (225 k-points, spin-polarised, light settings) and 8 s (576 k-points) on 16 vCPUs (AMD EPYC).", "r²SCAN+rVV10 relaxation, 4 runs (6 atoms): from 7 s (108 k-points, 9 steps) to 18 s (576 k-points, 5 steps) on 16 vCPUs (AMD EPYC), summing to 45 s.", "r²SCAN+rVV10 relaxation (6 atoms, 72 k-points, 5 steps): 12 s on 4 vCPUs (AMD EPYC).", "r²SCAN+rVV10 single point with band energies (6 atoms, 288 k-points, bands at 418 k-points): 9 s on 16 vCPUs (AMD EPYC).", "Together these used 22 vCPU-minutes."]}}